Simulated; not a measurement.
{"material": "Sc₅Pb₃ on 6H-SiC(0001)", "family": "contacts to silicon carbide", "design": {"semiconductor": "6H-SiC", "face": "(0001)", "contact": "Sc5Pb3"}, "name": "Sc₅Pb₃ on 6H-SiC(0001)", "semiconductor": "6H-SiC", "semiconductor_face": "(0001)", "contact": "Sc5Pb3", "contact_structure": "relaxed from COD 2310215", "contact_space_group": "P6_3/mcm", "spin": "none, so any magnetic order is left out", "terminating_element": null, "segregated_element": null, "method": "Periodic cells of alternating semiconductor and contact, each with two interfaces and its own orientation of the contact, which takes the strain. The learned potential PET-MAD chose each cell's endings and arrangement. Our DFT code then relaxed all but the semiconductor's middle in r²SCAN (PAW, 480 eV). A barrier joins r²SCAN's Fermi level to the bulk's HSE06 band edges through the electrostatic potential in that middle, with spin–orbit coupling in the valence edge. It is the named face's, and the interface energy is the mean of that face's and the opposite one's. The interface energy is against the bulk semiconductor and the strained contact, whose strain energy is the learned potential's, at the chemical potentials given, which are in the middle of any range that is left free, and against the pure element for any added atoms. That with no reservoir has each cell at the potentials that favour it least, of those that the two crystals allow. A relaxation has settled once its forces are under 0.12 eV/Å and the next step promises under 0.03 eV, or once they are under 0.35 eV/Å and two steps have gained under 0.03 eV.", "check_against_measurements": {"summary": "This method failed its comparison with measurements on such contacts. Against 8 published barriers of cleanly laid or reacted contacts on bare 6H-SiC, it was 0.39 eV off (root mean square), and 0.18 eV too high on average. Seven more, on oxygen-covered 3C-SiC, were 0.71 eV too low. Over all 15, the difference between two contacts was 0.51 eV off, which is worse than the 0.41 eV of predicting none, and had the right sign in only 12 of 23 pairs that differ by 0.2 eV or more. Most compounds, and interface energies, are unchecked. The calculated gaps are 0.11 to 0.14 eV under the measured ones in Hara's thesis (Kyoto University). So these values are this method's, and aren't known to be a real contact's.", "properties": {}}, "notes": ["on this polar face the barrier is rough, as the potential's slope in the semiconductor's middle is followed in a straight line to the face", "every interface is clean and at 0 K; the search lets the outer 3 to 4 Å of each crystal mix, which for a reactive metal can take up most or all of the contact, as that may be only 11 Å thick", "the search is short and can miss the lowest arrangement, and the barriers have no image lowering or band bending", "the k-mesh is shifted to leave out the zone's centre, so states at a band's very edge aren't sampled; a negative barrier means that the Fermi level lies in the band, and its size is rough", "VASP supplied the band edges' small steps from the k-mesh to the true extrema, and the spin–orbit shift", "the search could add or remove outer atoms, so the element that meets the contact needn't be the one that usually ends this face"], "caution": "Some of these results are doubtful; see the notes after them.", "electron_barrier_eV": 0.83, "hole_barrier_eV": 2.08, "hse06_band_gap_eV": 2.91, "interface_energy_J_per_m2": 1.14, "interface_energy_with_no_reservoir_J_per_m2": 1.43, "values_are": "means over the cells", "cells_without_a_result": 0, "barrier_standard_error_eV": 0.27, "barrier_standard_error_is": "from the 0.27 eV by which such a contact's cells usually scatter", "chemical_potentials_against_the_elements_eV": {"Si": -0.36, "C": -0.36, "Sc": -0.5, "Pb": -0.83}, "cells": [{"contact_face": "(0001)", "contact_strains_percent": [-4.3, -4.3], "area_angstrom2": 57.4, "formula": "C63Pb12Sc22Si66", "electron_barrier_eV": 0.83, "hole_barrier_eV": 2.08, "interface_energy_J_per_m2": 1.14, "rough_electron_barrier_at_the_opposite_face_eV": 0.81, "k_mesh": [4, 4, 1], "largest_force_eV_per_angstrom": 0.052, "relaxation_settled": true, "thickest_mixed_layer_angstrom": 2.1, "contact_atoms": 34, "contact_atoms_over_3.6_angstrom_from_the_semiconductors": 15, "structure_from_the_learned_potential": {"lattice_angstrom": [[-1.538, 7.993, 0.0], [-6.153, -5.329, 0.0], [3.316, -0.414, 37.857]], "species": ["Sc", "Sc", "Pb", "Pb", "Pb", "Si", "Sc", "Sc", "Sc", "Sc", "Sc", "C", "C", "C", "C", "C", "C", "C", "Si", "Si", "Si", "Si", "Si", "Si", "Si", "C", "C", "C", "C", "C", "C", "C", "Si", "Si", "Si", "Si", "Si", "Si", "Si", "C", "C", "C", "C", "C", "C", "C", "Si", "Si", "Si", "Si", "Si", "Si", "Si", "C", "C", "C", "C", "C", "C", "C", "Si", "Si", "Si", "Si", "Si", "Si", "Si", "C", "C", "C", "C", "C", "C", "C", "Si", "Si", "Si", "Si", "Si", "Si", "Si", "C", "C", "C", "C", "C", "C", "C", "Si", "Si", "Si", "Si", "Si", "Si", "Si", "C", "C", "C", "C", "C", "C", "C", "Si", "Si", "Si", "Si", "Si", "Si", "Si", "C", "C", "C", "C", "C", "C", "C", "Si", "Si", "Si", "Si", "Si", "Si", "Si", "C", "C", "C", "C", "C", "C", "C", "Si", "Si", "Si", "Si", "Si", "Si", "Si", "Si", "Sc", "Sc", "Sc", "Sc", "Sc", "Pb", "Si", "Pb", "Pb", "Sc", "Sc", "Pb", "Pb", "Pb", "Sc", "Sc", "Sc", "Sc", "Sc", "Pb", "Pb", "Pb", "Sc", "Sc", "Sc"], "cartesian_positions_angstrom": [[-3.829, -2.956, -15.183], [-6.888, 1.047, -15.122], [-2.166, 1.616, -14.629], [-4.408, -0.28, -13.961], [-2.797, 4.6, -13.738], [-5.644, -4.553, -13.667], [-1.598, -0.699, -12.291], [-4.608, 2.592, -12.141], [-4.446, -2.638, -11.972], [-6.399, 0.124, -11.926], [-1.485, 2.525, -11.916], [-6.145, -1.774, -10.514], [-3.033, -1.743, -10.43], [-4.714, 0.933, -10.428], [-6.052, 3.603, -10.421], [-1.542, 0.837, -10.42], [-3.064, 3.434, -10.415], [-1.597, 6.252, -10.395], [-4.593, -0.837, -9.796], [-6.109, -3.608, -9.783], [-1.606, 4.43, -9.77], [-4.514, 4.446, -9.753], [-3.12, 1.693, -9.741], [-6.2, 1.853, -9.738], [-1.548, -0.895, -9.666], [-4.623, -0.886, -7.899], [-6.147, -3.551, -7.896], [-1.538, 4.431, -7.887], [-4.593, 4.445, -7.865], [-6.167, 1.792, -7.858], [-3.087, 1.753, -7.857], [-1.543, -0.886, -7.815], [-4.608, -2.662, -7.253], [-6.157, 0.003, -7.249], [-1.541, 2.653, -7.249], [-4.615, 2.665, -7.23], [-6.154, -5.32, -7.214], [-3.069, 5.323, -7.212], [-3.092, -0.007, -7.212], [-4.615, -2.663, -5.36], [-6.156, -0.001, -5.358], [-3.084, -0.004, -5.335], [-4.616, 2.665, -5.345], [-0.002, 0.006, -5.337], [-1.538, 2.661, -5.358], [-3.072, 5.326, -5.336], [-6.152, -3.549, -4.717], [-1.536, 4.437, -4.717], [-4.62, -0.89, -4.716], [-6.154, 1.776, -4.717], [-1.54, -0.888, -4.711], [-3.078, 1.776, -4.716], [-4.616, 4.44, -4.716], [-6.153, -3.553, -2.831], [-1.538, 4.441, -2.831], [-4.615, -0.888, -2.831], [-6.153, 1.776, -2.831], [-1.538, -0.888, -2.831], [-3.077, 1.776, -2.831], [-4.615, 4.441, -2.831], [-1.538, 0.888, -2.204], [-3.077, 3.553, -2.204], [-6.153, -1.776, -2.204], [-1.538, 6.217, -2.204], [-3.077, -1.776, -2.204], [-4.615, 0.888, -2.204], [-6.153, 3.553, -2.204], [-1.538, 0.888, -0.317], [-3.077, 3.553, -0.317], [-6.153, -1.776, -0.317], [-1.538, 6.217, -0.317], [-3.077, -1.776, -0.317], [-4.615, 0.888, -0.317], [-6.153, 3.553, -0.317], [-4.615, -2.664, 0.314], [-6.153, 0.0, 0.314], [-3.077, 0.0, 0.314], [-4.615, 2.664, 0.314], [0.0, 0.0, 0.314], [-1.538, 2.664, 0.314], [-3.077, 5.329, 0.314], [-4.615, -2.664, 2.206], [-6.153, 0.0, 2.206], [-3.077, 0.0, 2.206], [-4.615, 2.664, 2.206], [0.0, 0.0, 2.206], [-1.538, 2.664, 2.206], [-3.077, 5.329, 2.206], [-1.538, 0.888, 2.831], [-3.077, 3.553, 2.831], [-6.153, -1.776, 2.831], [-1.538, 6.217, 2.831], [-3.077, -1.776, 2.831], [-4.615, 0.888, 2.831], [-6.153, 3.553, 2.831], [-1.539, 0.887, 4.73], [-3.081, 3.55, 4.724], [-6.154, -1.777, 4.725], [-1.539, 6.22, 4.726], [-3.07, -1.778, 4.725], [-4.617, 0.888, 4.724], [-6.151, 3.56, 4.724], [-6.153, -3.553, 5.348], [-1.545, 4.44, 5.336], [-4.608, -0.893, 5.337], [-6.153, 1.787, 5.338], [-1.537, -0.889, 5.354], [-3.08, 1.774, 5.346], [-4.612, 4.442, 5.352], [-1.548, 4.439, 7.227], [-6.153, 1.795, 7.232], [-4.602, -0.894, 7.231], [-6.153, -3.555, 7.249], [-3.084, 1.777, 7.247], [-1.54, -0.89, 7.265], [-4.61, 4.446, 7.263], [-6.151, 0.005, 7.786], [-1.543, 2.662, 7.857], [-4.617, -2.668, 7.872], [-1.543, 7.995, 7.876], [-4.613, 2.672, 7.877], [-3.076, 0.008, 7.876], [-3.072, 5.327, 7.889], [-6.145, 0.007, 9.646], [-1.544, 2.652, 9.758], [-4.624, -2.678, 9.791], [-4.615, 2.675, 9.798], [-1.556, 7.979, 9.804], [-3.078, 0.018, 9.802], [-3.062, 5.318, 9.827], [-4.638, -0.878, 10.303], [-1.468, 4.423, 10.323], [-6.15, 1.761, 10.326], [-6.184, -3.564, 10.412], [-1.557, -0.893, 10.435], [-3.075, 1.808, 10.464], [-4.621, 4.442, 10.468], [-6.161, 0.234, 12.276], [-2.825, 5.22, 12.539], [-4.883, -2.508, 12.518], [-3.255, -0.009, 12.544], [-0.057, 0.042, 12.575], [-4.642, 2.692, 12.631], [-1.774, 2.348, 14.03], [-2.916, -2.043, 14.57], [-6.163, 1.076, 14.783], [-5.052, -3.881, 15.21], [-2.252, 4.758, 15.828], [-3.436, 0.386, 15.844], [-5.74, -0.839, 17.622], [-1.401, -0.852, 17.629], [-3.565, 2.848, 17.676], [-0.76, 1.914, 17.776], [-3.646, -2.767, 17.674], [-6.285, 2.074, 17.779], [-3.58, 0.332, 19.277], [-2.02, 4.869, 19.264], [-2.004, 2.319, 20.808], [-2.633, -1.912, 20.964], [-6.019, 0.718, 20.91], [-4.801, 3.302, 20.747], [-5.447, -2.172, 20.776], [-0.398, -0.018, 20.776]]}, "structure_relaxed_in_r2scan": {"lattice_angstrom": [[-1.538, 7.993, 0.0], [-6.153, -5.329, 0.0], [3.335, -0.345, 37.856]], "species": ["Sc", "Sc", "Pb", "Pb", "Pb", "Si", "Sc", "Sc", "Sc", "Sc", "Sc", "C", "C", "C", "C", "C", "C", "C", "Si", "Si", "Si", "Si", "Si", "Si", "Si", "C", "C", "C", "C", "C", "C", "C", "Si", "Si", "Si", "Si", "Si", "Si", "Si", "C", "C", "C", "C", "C", "C", "C", "Si", "Si", "Si", "Si", "Si", "Si", "Si", "C", "C", "C", "C", "C", "C", "C", "Si", "Si", "Si", "Si", "Si", "Si", "Si", "C", "C", "C", "C", "C", "C", "C", "Si", "Si", "Si", "Si", "Si", "Si", "Si", "C", "C", "C", "C", "C", "C", "C", "Si", "Si", "Si", "Si", "Si", "Si", "Si", "C", "C", "C", "C", "C", "C", "C", "Si", "Si", "Si", "Si", "Si", "Si", "Si", "C", "C", "C", "C", "C", "C", "C", "Si", "Si", "Si", "Si", "Si", "Si", "Si", "C", "C", "C", "C", "C", "C", "C", "Si", "Si", "Si", "Si", "Si", "Si", "Si", "Si", "Sc", "Sc", "Sc", "Sc", "Sc", "Pb", "Si", "Pb", "Pb", "Sc", "Sc", "Pb", "Pb", "Pb", "Sc", "Sc", "Sc", "Sc", "Sc", "Pb", "Pb", "Pb", "Sc", "Sc", "Sc"], "cartesian_positions_angstrom": [[-3.866, -3.106, -15.142], [-6.821, 1.061, -15.143], [-2.096, 1.487, -14.678], [-4.408, -0.363, -13.988], [-2.723, 4.567, -13.804], [-5.563, -4.654, -13.554], [-1.61, -0.774, -12.332], [-4.571, 2.644, -12.083], [-4.457, -2.632, -11.963], [-6.408, 0.145, -11.948], [-1.429, 2.456, -11.999], [-6.154, -1.755, -10.513], [-3.04, -1.744, -10.406], [-4.704, 0.94, -10.424], [-6.063, 3.606, -10.396], [-1.551, 0.85, -10.416], [-3.072, 3.466, -10.402], [-1.59, 6.256, -10.388], [-4.592, -0.832, -9.808], [-6.12, -3.597, -9.796], [-1.602, 4.434, -9.788], [-4.528, 4.454, -9.741], [-3.11, 1.722, -9.754], [-6.194, 1.845, -9.735], [-1.55, -0.885, -9.684], [-4.626, -0.88, -7.9], [-6.15, -3.546, -7.898], [-1.539, 4.436, -7.89], [-4.594, 4.449, -7.852], [-6.167, 1.796, -7.851], [-3.088, 1.757, -7.858], [-1.542, -0.882, -7.822], [-4.611, -2.656, -7.26], [-6.159, 0.005, -7.255], [-1.544, 2.659, -7.257], [-4.614, 2.668, -7.233], [-6.158, -5.316, -7.222], [-3.068, 5.33, -7.221], [-3.09, -0.004, -7.224], [-4.616, -2.661, -5.356], [-6.156, 0.001, -5.354], [-3.084, -0.003, -5.335], [-4.615, 2.666, -5.34], [-0.002, 0.009, -5.335], [-1.538, 2.664, -5.355], [-3.071, 5.329, -5.335], [-6.154, -3.547, -4.72], [-1.536, 4.44, -4.72], [-4.62, -0.888, -4.72], [-6.154, 1.778, -4.72], [-1.54, -0.886, -4.716], [-3.078, 1.777, -4.72], [-4.616, 4.443, -4.721], [-6.153, -3.553, -2.831], [-1.538, 4.441, -2.831], [-4.615, -0.888, -2.831], [-6.153, 1.776, -2.831], [-1.538, -0.888, -2.831], [-3.077, 1.776, -2.831], [-4.615, 4.441, -2.831], [-1.538, 0.888, -2.204], [-3.077, 3.553, -2.204], [-6.153, -1.776, -2.204], [-1.538, 6.217, -2.204], [-3.077, -1.776, -2.204], [-4.615, 0.888, -2.204], [-6.153, 3.553, -2.204], [-1.538, 0.888, -0.317], [-3.077, 3.553, -0.317], [-6.153, -1.776, -0.317], [-1.538, 6.217, -0.317], [-3.077, -1.776, -0.317], [-4.615, 0.888, -0.317], [-6.153, 3.553, -0.317], [-4.615, -2.664, 0.314], [-6.153, 0.0, 0.314], [-3.077, 0.0, 0.314], [-4.615, 2.664, 0.314], [0.0, 0.0, 0.314], [-1.538, 2.664, 0.314], [-3.077, 5.329, 0.314], [-4.615, -2.664, 2.206], [-6.153, 0.0, 2.206], [-3.077, 0.0, 2.206], [-4.615, 2.664, 2.206], [0.0, 0.0, 2.206], [-1.538, 2.664, 2.206], [-3.077, 5.329, 2.206], [-1.538, 0.888, 2.831], [-3.077, 3.553, 2.831], [-6.153, -1.776, 2.831], [-1.538, 6.217, 2.831], [-3.077, -1.776, 2.831], [-4.615, 0.888, 2.831], [-6.153, 3.553, 2.831], [-1.541, 0.885, 4.721], [-3.081, 3.55, 4.716], [-6.156, -1.778, 4.72], [-1.541, 6.217, 4.719], [-3.074, -1.779, 4.718], [-4.618, 0.886, 4.716], [-6.153, 3.555, 4.717], [-6.154, -3.556, 5.347], [-1.546, 4.438, 5.343], [-4.611, -0.892, 5.341], [-6.155, 1.781, 5.341], [-1.54, -0.891, 5.355], [-3.082, 1.773, 5.346], [-4.613, 4.44, 5.353], [-1.55, 4.434, 7.226], [-6.157, 1.782, 7.226], [-4.609, -0.895, 7.224], [-6.155, -3.562, 7.233], [-3.087, 1.773, 7.234], [-1.544, -0.893, 7.255], [-4.612, 4.441, 7.251], [-6.155, -0.005, 7.813], [-1.543, 2.65, 7.86], [-4.622, -2.672, 7.866], [-1.544, 7.987, 7.877], [-4.618, 2.666, 7.878], [-3.081, 0.006, 7.881], [-3.074, 5.324, 7.901], [-6.145, -0.016, 9.668], [-1.54, 2.627, 9.737], [-4.629, -2.679, 9.755], [-4.628, 2.672, 9.775], [-1.55, 7.967, 9.791], [-3.082, 0.017, 9.791], [-3.067, 5.314, 9.824], [-4.62, -0.899, 10.332], [-1.479, 4.378, 10.369], [-6.148, 1.751, 10.352], [-6.172, -3.577, 10.43], [-1.557, -0.896, 10.439], [-3.085, 1.821, 10.467], [-4.645, 4.445, 10.476], [-6.265, 0.291, 12.334], [-2.835, 5.21, 12.507], [-5.034, -2.424, 12.597], [-3.299, -0.002, 12.533], [-0.037, 0.002, 12.607], [-4.644, 2.745, 12.639], [-1.818, 2.365, 13.947], [-2.949, -2.072, 14.576], [-6.035, 1.095, 14.826], [-5.093, -3.856, 15.256], [-2.234, 4.787, 15.8], [-3.3, 0.381, 15.847], [-5.71, -0.813, 17.62], [-1.359, -0.828, 17.686], [-3.509, 2.87, 17.664], [-0.717, 1.939, 17.821], [-3.593, -2.73, 17.671], [-6.24, 2.08, 17.771], [-3.57, 0.345, 19.268], [-1.974, 4.899, 19.27], [-1.981, 2.349, 20.742], [-2.598, -1.901, 20.947], [-5.985, 0.737, 20.918], [-4.783, 3.32, 20.65], [-5.422, -2.144, 20.831], [-0.389, -0.011, 20.777]]}}], "notes_on_the_results": {"notes": ["in its cell the two crystals have mixed, so the interface isn't abrupt: the barrier there is that of the mixed layer found, and not of the contact's own crystal and face, and the interface energy includes the heat of that reaction, as far as this thin cell and short search let it go", "the search could add or remove atoms at the chemical potentials given, as if from a reservoir, and the interface energy includes what that gained; had the two crystals been their only source, with pure elements left over, the same cells would give 1.43 J/m², or less if those elements reacted in turn"]}, "run_times": ["structure search with the learned potential PET-MAD (163 atoms): 726 s on 16 vCPUs (AMD EPYC).", "r²SCAN relaxation in our DFT code (163 atoms): 142 s on 16 vCPUs (AMD EPYC).", "r²SCAN single point in our DFT code (163 atoms): 356 s on 16 vCPUs (AMD EPYC)."]}